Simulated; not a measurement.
{"formula": "Ho2Be2SiO7", "space_group": "P-42_1m", "property": "Seebeck coefficient against doping and temperature", "of": {"carriers": "holes"}, "method": {"name": "Boltzmann equation at a constant relaxation time, on HSE06's bands without spin–orbit coupling, as our own script fitted them to its levels and r²SCAN's", "program": "Our DFT code and BoltzTraP2 26.3.1", "known_error": "In our only tests with gaps over 1 eV in r²SCAN, on three oxides and TiCoSb, whose gaps reach 2.2 eV, it fell short of all 14 measured coefficients, typically by a third. Those tests were with spin–orbit coupling."}, "notes": ["BoltzTraP2 interpolated the bands from 81 k-points that symmetry leaves distinct, and misses further points near the edges by about 3 meV.", "Each mass is that of one parabolic band with as many holes and the same conductivity or Seebeck coefficient.", "The values without an axis are for grains of all orientations side by side.", "While one sign of carrier conducts, the coefficient depends on how the relaxation time changes with energy, and not on its length. The second set of values has scattering in proportion to the density of states, which in doped crystals missed measurements by more, nearly always falling short, and sometimes had the wrong sign.", "Doping only moves the Fermi level in the static crystal's bands, which is crude at 10²¹ per cm³. Phonon drag and polarons are left out, and whether the crystal can be so doped or so heated isn't calculated.", "The remaining notes are on the crystal's structure and ground state.", "Ho is calculated as trivalent, with its 4f electrons held in the core, so their moment and levels are left out. Its PAW file is pslibrary's, regenerated with an added f projector that was set by agreement with VASP.", "The gap in r²SCAN is usually too narrow, but the 4f levels that are left out, above all Pr's and Tb's, can really lie inside a wide gap, and make the real one narrower still."], "caution": "Some of these results are doubtful; see the notes after them.", "values": {"net_doping_per_cm3": [1e+18, 1e+19, 1e+20, 1e+21], "seebeck_coefficient_microvolt_per_K": {"300 K": [789, 590, 393, 203], "600 K": [852, 654, 455, 257], "900 K": [885, 687, 488, 290]}, "seebeck_coefficient_with_scattering_by_density_of_states_microvolt_per_K": {"300 K": [705, 507, 311, 136], "600 K": [829, 631, 433, 243], "900 K": [881, 683, 485, 290]}, "seebeck_coefficient_by_axis_microvolt_per_K": {"a": {"300 K": [804, 606, 408, 217], "600 K": [862, 664, 465, 267], "900 K": [890, 692, 494, 295]}, "c": {"300 K": [758, 559, 362, 170], "600 K": [823, 625, 426, 228], "900 K": [866, 668, 470, 273]}}, "conductivity_over_relaxation_time_1e18_per_ohm_m_s": {"300 K": [0.0046, 0.045, 0.45, 4.0], "600 K": [0.0027, 0.027, 0.27, 2.6], "900 K": [0.0021, 0.021, 0.21, 2.1]}, "conductivity_over_relaxation_time_by_axis_1e18_per_ohm_m_s": {"a": {"300 K": [0.0046, 0.046, 0.45, 4.2], "600 K": [0.0031, 0.03, 0.3, 2.9], "900 K": [0.0025, 0.025, 0.25, 2.4]}, "c": {"300 K": [0.0045, 0.045, 0.44, 3.7], "600 K": [0.0021, 0.021, 0.21, 1.9], "900 K": [0.0015, 0.015, 0.15, 1.4]}}, "fermi_level_below_the_valence_band_top_eV": {"300 K": [-0.18, -0.12, -0.06, 0.01], "600 K": [-0.42, -0.3, -0.18, -0.05], "900 K": [-0.67, -0.49, -0.31, -0.13]}, "conductivity_mass_in_electron_masses": {"300 K": [6.2, 6.2, 6.3, 7.0], "600 K": [10, 10, 10, 11], "900 K": [13, 13, 13, 14]}, "seebeck_mass_in_electron_masses": {"300 K": [9.8, 9.8, 9.9, 9.8], "600 K": [8.0, 8.0, 8.0, 7.8], "900 K": [6.9, 6.9, 6.9, 6.7]}, "highest_power_factor_over_relaxation_time_1e10_W_per_m_K2_s": {"300 K": 16, "600 K": 17, "900 K": 17}, "doping_at_that_power_factor_per_cm3": {"300 K": 1e+21, "600 K": 1e+21, "900 K": 1e+21}, "seebeck_coefficient_at_that_power_factor_microvolt_per_K": {"300 K": 203, "600 K": 257, "900 K": 290}, "gap_of_these_bands_eV": 6.9}, "structure": {"cell": {"a": 7.25, "c": 4.73}, "sites": [["Ho", "4e", 0.1586, 0.6586, 0.4923], ["Be", "4e", 0.3628, 0.8628, 0.0415], ["Si", "2a", 0, 0, 0], ["O", "2c", 0, 0.5, 0.8172], ["O", "4e", 0.3585, 0.8585, 0.7079], ["O", "8f", 0.0818, 0.1623, 0.7984]], "relaxed_in": "r²SCAN", "starting_structure": "a measured one from the Crystallography Open Database"}, "ground_state": {"method": "r²SCAN", "program": "our DFT code", "energy_above_hull_meV_per_atom": 0, "magnetic_order_without_4f_moments": "none"}, "notes_on_the_results": {"notes": ["The holes are so heavy that they may hop rather than move in bands, which the calculation assumes.", "The bands are r²SCAN's, corrected by a fit to HSE06's own levels at 39 k-points. Near the edges the fit misses a point that is left out of it by about 1 meV, on average.", "The bands have a gap of 6.90 eV, against a gap of 5.83 eV in r²SCAN. The 4f electrons of Ho are held in the core. That leaves out their moments, which would scatter the carriers, and their levels, which may lie in the gap and trap them.", "Within 0.3 eV of their top, the valence bands have maxima at A (one valley, shared by 2 bands), at Γ (one valley, shared by 2 bands, 0.02 eV lower), at M (one valley, 0.07 eV lower), at a point near k = (0.2, 0, 0.5) (one valley, 0.16 eV lower) and further off at other points. Here k is in the reciprocal axes of the conventional cell. Valleys with a barrier of under 15 meV between them count as one.", "These bands leave out spin–orbit coupling, which our DFT code can't give with the PAW files that we made to hold 4f in the core. It would change the coefficient wherever it splits or moves a band's edge, and may well split the holes', which several bands share. In VASP's r²SCAN, the bands have a gap of 5.82 eV with it, and a gap of 5.84 eV without.", "The highest power factor is sought among the dopings of 10¹⁷ to 10²¹ per cm³ that give the coefficient the carriers' own sign, and leave the Fermi level within 0.5 eV of the gap. At 300, 600 and 900 K it is still rising at one of those limits."]}, "run_times": {"this_property": ["Our DFT code, r²SCAN single point with band energies, 5 runs (24 atoms, 48 k-points): from 13 s (bands at 3 k-points) to 22 s (bands at 17 k-points) on 4 vCPUs (Intel Xeon), summing to 86 s.", "Our DFT code, r²SCAN single point with band energies (24 atoms, 48 k-points, bands at 66 k-points): 24 s on 16 vCPUs (Intel Xeon).", "Gaussian-process model of a hybrid's correction to the bands, 3 runs: 1 to 2 s each on 4 vCPUs (Intel Xeon), summing to 4 s.", "Our DFT code, HSE06 single point with band energies, 2 runs (24 atoms, 36 k-points, light settings): 4.4 min (bands at 12 k-points) and 8.0 min (bands at 18 k-points) on 16 vCPUs (Intel Xeon).", "BoltzTraP2, band interpolation and Boltzmann transport (24 atoms, 17 bands, 81 irreducible k-points): 5 s on 4 vCPUs (Intel Xeon).", "BoltzTraP2, band interpolation and search for valleys (24 atoms, 17 bands, 81 irreducible k-points): 2 s on 4 vCPUs (Intel Xeon).", "Together these used 3.5 vCPU-hours."]}}